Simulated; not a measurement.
{"material": "amorphous Sb₃₁As₅Te₆₄", "family": "selector and phase-change alloys", "design": {"base": "Te", "second": "Sb", "second_percent": 31, "third": "As", "third_percent": 5, "fourth": null, "fourth_percent": 0}, "nominal_atomic_percent": {"As": 5.0, "Sb": 31.0, "Te": 64.0}, "method": "A learned potential (a NEP) cooled 6 melts of about 100 atoms (starting temperature 1200 K) at 0.7 to 2.1 K/ps, under 0.3 GPa, and another, PET-MAD, annealed them. r²SCAN+rVV10 then relaxed each glass's atoms and volume at 0 K. The melts were cooled under a load, which was chosen to bring six trial glasses near their measured densities. So fast a quench leaves more disorder than a real glass has, and the composition may really crystallise or unmix. The cells were relaxed in r²SCAN+rVV10 at one k-point, without spin, first by VASP and then more tightly by our DFT code, which moved a cell's atoms by up to 1.55 Å. The density, the neighbours, the spectrum and HSE06's levels are our DFT code's, of the cells as it left them. The moduli, the formation energy and any dielectric constant are VASP's, of the cells as VASP had left them. A cell counts as relaxed if no force is over 0.15 eV/Å. A learned potential proposes how the ions follow a strain or a field, and directions in which it slides are pinned. That can leave one cell's modulus a fifth too high. The moduli are Voigt's averages, an upper bound. Neighbours are counted within 0.4 Å of the sum of their covalent radii but not across four-membered rings, and their means are over the atoms. The mean bond length averages each kind of bond's median. The formation energy is from the elements' crystals and molecules, whose runs had their own cutoff and k-meshes, with no correction. The electrons' responses are plain r²SCAN's. The spectrum is our DFT code's, of independent electrons on a 2×2×2 mesh, with the empty bands raised by HSE06's shift. Tauc's line is fitted where α is 100,000 to 400,000 per cm. The index is at 1550 nm, from that spectrum alone. The index leaves out the defects' absorption, below the Tauc gap or under 0.25 eV in r²SCAN. A nearly gapless cell's index can be a fifth from the others'. The gap between a cell's HSE06 levels is left out where its gap at Γ in r²SCAN+rVV10 is under 0.25 eV, as such a cell may have a lower state with spin. In plain r²SCAN the mean gap of the cells whose HSE06 gaps are given is 0.50 eV at Γ, but 0.32 eV on the spectrum's mesh, so a gap at Γ can overstate a cell's band gap.", "check_against_measurements": {"summary": "Against measurements on chalcogenide films and glasses, this method's mean error, and its root-mean-square error in a change, were: density 3% low and 4% (32 cases, and 1 with no value); Young's modulus 14% low and 20% (32 cases); index 7% high and 11% (18 cases); dielectric constant κ 4% high and 24% (8 cases, and 2 with no value); Tauc gap 22% low and 29% (27 cases). Over amorphous materials of all sorts, they were 1% high and 2% for 50 bond lengths, and 1% high and 13% for 53 coordination numbers. Between like materials the Tauc gap did no better than predicting no change. There were too few cases to judge dielectric constant κ. No formation energy or thermal conductivity was compared. The check didn't have our DFT code's relaxation, spectra and levels, so the errors with those are untested.", "properties": {"density": {"bar": "met", "least_change_taken_as_resolved": "10%"}, "Young's modulus": {"bar": "missed, with an error in a change of 20%, against a bar of 13% and 44% for predicting no change", "least_change_taken_as_resolved": "22%"}, "refractive index": {"bar": "missed, with an error in a change of 11%, against a bar of 3.5% and 22% for predicting no change", "least_change_taken_as_resolved": "13%"}, "mean bond length": {"bar": "missed, with an error in a change of 2.7% among films, against a bar of 2% and 22% for predicting no change", "least_change_taken_as_resolved": "4%"}, "mean coordination number": {"bar": "missed, with an error in a change of 13% (15% among films), against a bar of 10% and 69% for predicting no change", "least_change_taken_as_resolved": "17%"}}, "failed": {"Tauc gap, between like materials": "an error in a change of 29%, against a bar of 9% and 24% for predicting no change"}}, "density_g_per_cm3": {"mean": 5.863, "standard_error": 0.03, "cells": 6}, "youngs_modulus_gpa": null, "refractive_index": {"mean": 5.091, "standard_error": 0.086, "cells": 6}, "tauc_gap_ev": {"mean": 0.629, "standard_error": 0.028, "cells": 6}, "mean_coordination": {"mean": 2.63, "standard_error": 0.02, "cells": 6}, "mean_bond_length_angstrom": {"mean": 2.871, "standard_error": 0.008, "cells": 6}, "formation_energy_ev_per_atom": {"mean": 0.027, "standard_error": 0.004, "cells": 6}, "reuss_lower_bound_on_youngs_modulus_gpa": null, "neighbours": {"As": {"As": {"number": 0.333, "median_distance_angstrom": 2.475}, "Sb": {"number": 0.633, "median_distance_angstrom": 2.685}, "Te": {"number": 2.033, "median_distance_angstrom": 2.655}}, "Sb": {"As": {"number": 0.102, "median_distance_angstrom": 2.685}, "Sb": {"number": 0.065, "median_distance_angstrom": 2.932}, "Te": {"number": 3.247, "median_distance_angstrom": 2.907}}, "Te": {"As": {"number": 0.159, "median_distance_angstrom": 2.655}, "Sb": {"number": 1.573, "median_distance_angstrom": 2.907}, "Te": {"number": 0.49, "median_distance_angstrom": 2.835}}}, "spectrum": {"note": "Near and below the gap it includes the defect states that so fast a quench leaves. There one cell's transition can dominate, and so coarse a mesh can exaggerate it. Points that those lowest transitions dominate are left out.", "photon_energy_ev": [0.1, 1.1, 1.6, 2.1, 2.6, 3.1, 3.6], "epsilon_2": [0.0, 10.01, 19.108, 24.176, 23.366, 19.37, 14.996]}, "each_cells_hse06_gap_between_levels_at_gamma_ev": [0.742, 0.816, 0.873, null, 0.384, 0.763], "hse06_shift_of_the_spectrum_ev": 0.262, "each_cells_refractive_index": [5.355, 4.995, 4.803, 5.301, 5.077, 5.065], "notes_on_the_results": {"why_null": "Values of youngs_modulus_gpa and reuss_lower_bound_on_youngs_modulus_gpa that aren't known to be sound are left out.", "remarks": ["2 of the 6 melts showed Bragg peaks at first, and ended amorphous only when cooled again, faster.", "Cell 1 gave no response to a field. As VASP had left it, its gap in r²SCAN is under 0.25 eV, which is too narrow for a finite field.", "Cell 2 gave no response to a field. As VASP had left it, its Born charges missed their sum rule by over 0.1 e an atom, as a stalled run's can, and it is left out.", "Cell 3 gave no response to a field. As VASP had left it, its gap in r²SCAN is under 0.25 eV, which is too narrow for a finite field.", "Cell 4 gave no response to a field. As VASP had left it, its gap in r²SCAN is under 0.25 eV, which is too narrow for a finite field.", "Cell 5 gave no elastic constants. The learned potential, which proposes the ions' moves, kept sliding into other minima.", "HSE06's highest filled and lowest empty levels at Γ may be a defect's.", "HSE06's shift is how much further apart it puts the six levels on each side of the gap, on average, than r²SCAN does.", "Tauc's line is fitted to the cells' mean r²SCAN spectrum of independent electrons, raised by HSE06's shift, where α is 100,000 to 400,000 cm⁻¹.", "The cells that have a spectrum have a mean density of 5.863 g/cm³.", "These cells' mean spectrum absorbs at the index's wavelength (α is about 50,000 cm⁻¹), so that figure is the real part."]}, "run_times": ["melt and quench on a learned NEP in LAMMPS, and an anneal on PET-MAD-S 1.6, 6 runs (100 atoms): 632 to 905 s each on 4 vCPUs (Intel Xeon).", "r²SCAN+rVV10 relaxation in our DFT code, 6 runs (100 atoms): 159 to 1,026 s each on 8 vCPUs (AMD EPYC, Intel Xeon).", "r²SCAN optical spectrum and HSE06 levels in our DFT code, 6 runs (100 atoms): 130 to 455 s each on 16 vCPUs (AMD EPYC, Intel Xeon)."]}